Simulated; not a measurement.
{"formula": "PBr3", "space_group": "Pnma", "property": "band gap", "method": {"name": "HSE06, without phonons or spin–orbit coupling, but for the values that name the coupling", "program": "dft", "known_error": ""}, "notes": ["Coordinates of k are in the reciprocal axes of the conventional cell."], "structure": {"cell": {"a": 7.855, "b": 9.977, "c": 6.446}, "sites": [["P", "4c", 0.0312, 0.25, 0.0292], ["Br", "4c", 0.0946, 0.25, 0.6894], ["Br", "8d", 0.1891, 0.0788, 0.1461]], "relaxed_in": "r²SCAN+rVV10", "starting_structure": "a calculated one from the Materials Project"}, "values": {"band_gap_eV": 4.0, "gap_type": "indirect", "valence_top_at": "zone-boundary point k = (0, 0.5, 0)", "conduction_bottom_at": "Γ", "least_direct_gap_eV": 4.14, "least_direct_gap_at": "Γ", "band_gap_with_spin_orbit_eV": 3.97}, "ground_state": {"method": "r²SCAN+rVV10", "program": "dft", "energy_above_hull_meV_per_atom": 0, "band_gap_eV": 3.29, "magnetic_order": "none"}, "notes_on_the_results": {"notes": ["The gap with spin–orbit coupling is HSE06's, less the 0.03 eV that the coupling takes from the gap in r²SCAN on this structure."]}, "run_times": {"this_property": ["HSE06 single point with band energies (16 atoms, 12 k-points, bands at 7 k-points): 14 s on 16 vCPUs (AMD EPYC).", "r²SCAN single point, 2 runs (16 atoms): 10 s (24 k-points) and 14 s (72 k-points) on 4 vCPUs (AMD EPYC).", "r²SCAN single point with band energies (16 atoms, 24 k-points, bands at 57 k-points): 11 s on 16 vCPUs (AMD EPYC).", "r²SCAN single point with band energies, 2 runs (16 atoms, 24 k-points): 13 s (bands at 22 k-points) and 13 s (bands at 7 k-points) on 4 vCPUs (AMD EPYC).", "r²SCAN+SOC single point with band energies (16 atoms, 24 k-points, with a search for the band edges over many further k-points): 14 s on 16 vCPUs (AMD EPYC).", "Together these used 14 vCPU-minutes.", "Of these, the runs added for a study of the band edges with spin–orbit coupling (methods run: r²SCAN, r²SCAN+SOC) used 10 vCPU-minutes.", "A calculation may also rest on runs that weren't added for it."]}}